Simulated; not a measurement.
{"formula": "CaSnGeCl6", "space_group": "P4_2nm", "property": "Mössbauer parameters", "of": {"nucleus": "119Sn"}, "method": {"name": "r²SCAN+rVV10", "program": "dft", "known_error": "In our tests its isomer shifts missed 27 measured ones by 0.12 mm/s on average, and its splittings were typically a quarter off, and too large for tin(II)."}, "notes": ["The parameters are for atoms at rest. Velocities are for the γ ray of 23.87 keV. The splitting has the sign of eQVzz, for the excited level's tabulated quadrupole moment Q of −132 mb (Stone, IAEA, INDC(NDS)-0833, 2021).", "The isomer shift is against CaSnO₃ or SnO₂, from the density at the nucleus by a straight line that is fitted to the measured shifts of 27 sites. How well it ranks similar crystals hasn't been tested.", "Spin–orbit coupling is left out, which can move the gradients at and beside Sn. In our tests it moved some heavy elements' by next to nothing, and Bi's in Bi₂Se₃ by over half.", "The remaining notes are on the crystal's structure and ground state.", "The gap of a halide in r²SCAN+rVV10 is typically 25 to 35% too narrow, by our tests."], "values": {"sites": {"Sn": {"isomer_shift_mm_per_s": 4.38, "quadrupole_splitting_mm_per_s": 0.2, "Vzz_1e21_V_per_m2": -2.36, "asymmetry": 0.33, "Vzz_axis": "along c"}}}, "structure": {"cell": {"a": 6.416, "c": 12.395}, "sites": [["Ca", "2a", 0, 0, 0], ["Sn", "2a", 0, 0, 0.333], ["Ge", "2a", 0, 0, 0.6676], ["Cl", "4c", 0.1896, 0.1896, 0.8277], ["Cl", "4c", 0.2012, 0.2012, 0.5069], ["Cl", "4c", 0.2057, 0.2057, 0.162]], "relaxed_in": "r²SCAN+rVV10", "starting_structure": "a calculated one from the Alexandria database"}, "ground_state": {"method": "r²SCAN+rVV10", "program": "dft", "energy_above_hull_meV_per_atom": 69, "magnetic_order": "none"}, "notes_on_the_results": {"notes": ["By Löwdin's projections, Sn's valence shell holds 1.95 s and 1.28 p electrons, of which the p orbital along the axis of Vzz holds 0.45 electrons, and the two across it 0.42 each on average. These counts move charge from anions to cations, so they compare only between sites with like neighbours, and to about 0.03 electron. In our tests an imbalance of under 0.2 electron followed the gradient poorly. In a few test crystals an s electron was worth about +3.6 mm/s of shift, and a p electron −0.4."]}, "run_times": {"this_property": ["r²SCAN+rVV10 single point with electric field gradients (18 atoms, 72 k-points): 62 s on 4 vCPUs (Intel Xeon).", "r²SCAN+rVV10 single point (18 atoms, 72 k-points): 98 s on 4 vCPUs (Intel Xeon).", "Together these used 11 vCPU-minutes."]}}